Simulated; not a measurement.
{"formula": "TiO2", "space_group": "C2/m", "property": "surface energy and band edges", "of": {"face": "(0 1 0)", "termination": "TiO2, with TiO2 at 1.87 Å beneath it as cut"}, "method": {"name": "r²SCAN on a slab, with HSE06 for the band edges that are marked so", "program": "dft", "known_error": "In our tests on ten faces, ionisation energies were on average 0.4 eV off in HSE06 and 0.8 in r²SCAN, and up to 1.1 and 1.7 too low (MgO), and seven faces' affinities 0.3 and 0.4 eV off on average, and up to 0.9 and 1.2; the surface energy is untested."}, "notes": ["The band edges are the crystal's own, and leave out the face's states in the gap.", "The cut breaks 10.5 Ti–O (1.92 to 1.95 Å) bonds per nm², for the two new faces together.", "The slab is bare and stoichiometric. A learned potential (PET-OMat) chose its cut and starting positions, from which r²SCAN relaxed it, with its middle held. A reconstruction may have been missed.", "The remaining notes are on the crystal's structure and ground state.", "In a wide-gap oxide of Ti, V, Nb, Ta, Mo or W, the gap in r²SCAN is typically 0 to 15% below the measured edge of absorption, by our tests."], "caution": "Some of these results are doubtful; see the notes after them.", "structure": {"cell": {"a": 12.187, "b": 3.733, "c": 6.561, "beta": 107.01}, "sites": [["Ti", "4i", 0.1007, 0, 0.2097], ["Ti", "4i", 0.1944, 0, 0.7827], ["O", "4i", 0.0583, 0, 0.8705], ["O", "4i", 0.133, 0, 0.5036], ["O", "4i", 0.264, 0, 0.1531], ["O", "4i", 0.3615, 0, 0.7942]], "relaxed_in": "r²SCAN", "starting_structure": "a calculated one from the Materials Project", "slab": {"atoms": 108, "thickness_A": 16.8, "surface_cell": {"a": 6.56, "b": 12.03, "gamma": 104.4}}}, "values": {"surface_energy_J_per_m2": 0.91, "ionisation_energy_eV": 7.6, "electron_affinity_eV": 4.4, "ionisation_energy_hse06_eV": 8.33, "electron_affinity_hse06_eV": 3.95, "gap_at_face_eV": 2.81, "filled_surface_states_above_valence_top_eV": 0.39, "tensile_surface_stress_averaged_over_directions_N_per_m": 2.4, "outer_atoms_move_out_from_slab_middle_A": {"Ti": -0.09, "O": {"least": -0.02, "greatest": 0.27}}}, "measured": ["Measured on TiO2 (phase not stated): electron affinity 4.1 eV (from conduction band minimum versus vacuum).", "Measured on TiO2 (rutile, P42/mnm): electron affinity 3.9 eV (approximate).", "Measured on TiO2 (rutile, P42/mnm): electron affinity 4 eV.", "Measured on TiO2 (phase not stated): ionisation energy 7.3 eV.", "Measured on TiO2 (anatase, I41/amd): ionisation energy 7.3 eV (valence band maximum relative to vacuum).", "Measured on TiO2 (rutile, P42/mnm): mean surface energy 2.2 J/m² (anhydrous surface).", "Measured on TiO2 (rutile, P42/mnm): mean surface energy 2.2 J/m² (calorimetry)."], "ground_state": {"method": "r²SCAN", "program": "dft", "energy_above_hull_meV_per_atom": 0, "magnetic_order": "none"}, "notes_on_the_results": {"notes": ["The surface stress isn't converged with thickness: a thinner slab gives 1.9 N/m."]}, "run_times": {"this_property": ["The learned potential PET-OMat, first guess at the structure, which DFT may not use (12 atoms): 14 s on 4 vCPUs (AMD EPYC).", "The learned potential PET-OMat, screening and relaxations of candidate slabs, 3 runs (at most 128 atoms): from 50 s (1 face) to 3.4 min (14 faces) on 16 vCPUs, summing to 5.3 min.", "r²SCAN relaxation in a fixed cell, 6 runs (cell with vacuum): from 8 s (24 atoms, 15 k-points, 4 steps) to 68 s (108 atoms, 6 k-points, 8 steps) on 16 vCPUs (AMD EPYC), summing to 2.7 min.", "r²SCAN single point, 7 runs: from 10 s (12 atoms, 144 k-points) to 32 s (72 atoms, 2 k-points, cell with vacuum) on 4 vCPUs (AMD EPYC), summing to 1.9 min.", "r²SCAN single point, 5 runs (cell with vacuum): from 13 s (36 atoms, 36 k-points) to 43 s (108 atoms, 8 k-points) on 16 vCPUs (AMD EPYC), summing to 2.0 min.", "r²SCAN single point with band energies, 3 runs (cell with vacuum): from 24 s (36 atoms, 36 k-points, bands at 32 k-points) to 1.8 min (108 atoms, 8 k-points, bands at 17 k-points) on 16 vCPUs (AMD EPYC), summing to 2.8 min.", "r²SCAN single point with band energies, 2 runs (12 atoms, bands at 1 k-point): 7 s (36 k-points) and 7 s (72 k-points) on 4 vCPUs (AMD EPYC).", "HSE06 single point with band energies (12 atoms, 36 k-points, bands at 6 k-points): 14 s on 16 vCPUs (AMD EPYC).", "HSE06 single point, 3 runs (cell with vacuum): from 1.7 min (24 atoms, 8 k-points) to 10 min (72 atoms, 2 k-points) on 16 vCPUs (AMD EPYC), summing to 16 min.", "Together these used 7.8 vCPU-hours.", "These runs were for 3 cuts of its faces together."]}}